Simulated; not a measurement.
{"formula": "Ba3SrCa2Te6", "space_group": "C2/m", "property": "surface energy and band edges", "of": {"face": "(5 1 2)", "terminations": ["BaSrTe2 (out of Ba3SrCa2Te6), with Ba2SrCaTe4 (out of Ba3SrCa2Te6) at 2.39 Å and Ba3SrCa2Te6 at 4.76 Å beneath it as cut", "BaCaTe2 (out of Ba3SrCa2Te6), with Ba2Ca2Te4 (out of Ba3SrCa2Te6) at 2.37 Å and Ba3SrCa2Te6 at 4.74 Å beneath it as cut"]}, "method": {"name": "r²SCAN+rVV10 on a slab, with HSE06 for the band edges that are marked so", "program": "dft", "known_error": "In our tests on ten faces, ionisation energies were on average 0.4 eV off in HSE06 and 0.8 in r²SCAN, and up to 1.1 and 1.7 too low (MgO), and seven faces' affinities 0.3 and 0.4 eV off on average, and up to 0.9 and 1.2; the surface energy is untested."}, "notes": ["The cut isn't flat, but goes round some atoms.", "The slab's two sides differ, so its energy and stress are their means, and any pair of numbers is in the order of the terminations.", "The slab is bare and stoichiometric. A learned potential (PET-OMat) chose its cut and starting positions, from which r²SCAN+rVV10 relaxed it, with its middle held. A reconstruction may have been missed.", "The remaining notes are on the crystal's structure and ground state.", "The gap in r²SCAN+rVV10 is typically 20 to 30% too narrow, by our tests.", "With spin–orbit coupling a gap in r²SCAN+rVV10 is usually too narrow, so it needn't be nearer the real one than the gap without."], "structure": {"cell": {"a": 20.774, "b": 4.76, "c": 9.539, "beta": 103.43}, "sites": [["Ba", "2a", 0, 0, 0], ["Ba", "4i", 0.3341, 0, 0.6678], ["Sr", "2c", 0, 0, 0.5], ["Ca", "4i", 0.3321, 0, 0.165], ["Te", "4i", 0.1645, 0, 0.5994], ["Te", "4i", 0.1722, 0, 0.0693], ["Te", "4i", 0.4934, 0, 0.2552]], "relaxed_in": "r²SCAN+rVV10", "starting_structure": "a calculated one from the Alexandria database", "slab": {"atoms": 96, "thickness_A": 19.0, "surface_cell": {"a": 13.48, "b": 15.8, "gamma": 64.9}}}, "values": {"mean_surface_energy_J_per_m2": 0.58, "ionisation_energy_eV": [4.46, 4.57], "electron_affinity_eV": [2.64, 2.74], "ionisation_energy_hse06_eV": [4.66, 4.77], "electron_affinity_hse06_eV": [2.45, 2.55], "mean_tensile_surface_stress_averaged_over_directions_N_per_m": 0.4, "outer_atoms_move_out_from_slab_middle_A": [{"Te": -0.02, "Sr": -0.27, "Ba": -0.1}, {"Te": -0.12, "Ca": -0.51, "Ba": -0.17}]}, "ground_state": {"method": "r²SCAN+rVV10", "program": "dft", "energy_above_hull_meV_per_atom": 23, "magnetic_order": "none"}, "notes_on_the_results": {"notes": ["The cut breaks 6.2 Ba–Te (3.43 to 3.49 Å), 3.6 Ca–Te (3.25 to 3.26 Å) and 2.6 Sr–Te (3.31 to 3.33 Å) bonds per nm², for the two new faces together.", "The values leave out spin–orbit coupling, which takes the crystal's gap from 1.83 to 1.58 eV, and can move both band edges.", "Another cut of this face gives 0.62 J/m², as the mean of its two sides."]}, "run_times": {"this_property": ["The learned potential PET-OMat, first guess at the structure, which DFT may not use (12 atoms): 7 s on 4 vCPUs (Intel Xeon).", "The learned potential PET-OMat, screening and relaxations of candidate slabs, 3 runs (at most 128 atoms): from 45 s (1 face) to 5.7 min (16 faces) on 16 vCPUs, summing to 7.3 min.", "r²SCAN+rVV10 relaxation in a fixed cell, 8 runs (cell with vacuum): from 19 s (24 atoms, 8 k-points, 4 steps) to 6.4 min (96 atoms, 4 k-points, 5 steps) on 16 vCPUs, summing to 15 min.", "r²SCAN+rVV10 single point, 13 runs (cell with vacuum): from 13 s (24 atoms, 15 k-points) to 4.5 min (96 atoms, 4 k-points) on 16 vCPUs, summing to 16 min.", "r²SCAN+rVV10 single point, 4 runs: from 18 s (12 atoms, 44 k-points) to 44 s (24 atoms, 6 k-points, cell with vacuum) on 4 vCPUs, summing to 1.8 min.", "r²SCAN+rVV10 single point with band energies, 4 runs (cell with vacuum): from 37 s (36 atoms, 15 k-points, bands at 18 k-points) to 8.2 min (96 atoms, 4 k-points, bands at 14 k-points) on 16 vCPUs (AMD EPYC), summing to 19 min.", "r²SCAN+rVV10 single point with band energies, 2 runs (12 atoms, bands at 1 k-point): 15 s (25 k-points) and 17 s (30 k-points) on 4 vCPUs (Intel Xeon).", "HSE06 single point with band energies (12 atoms, 30 k-points, bands at 3 k-points): 18 s on 32 vCPUs (AMD EPYC).", "HSE06 single point, 4 runs (cell with vacuum): from 61 s (24 atoms, 6 k-points) to 2.2 min (60 atoms, 1 k-point) on 16 vCPUs, summing to 6.7 min.", "Together these used 17 vCPU-hours.", "These runs were for 4 cuts of its faces together."]}}